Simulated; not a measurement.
{"formula": "Cs2TlI5", "space_group": "I4mm", "property": "Bader charges", "method": {"name": "r²SCAN+rVV10, with Bader's analysis of the density", "program": "our DFT code", "known_error": "In our tests on over 100 crystals, our DFT code's and VASP's mean charges of an element differed by 0.01 e in the median, and by about 0.3 e at most, in perchlorates, where our DFT code's match a calculation with all the electrons."}, "notes": ["Sites are numbered by element in the order of the structure's list, and are given only where an element's atoms differ by 0.05 e or more.", "A Bader charge is not an oxidation state: in a salt it's usually smaller, and in an alloy it also counts how the atoms share the space.", "Our own script averages the atoms' charges, and gives any maximum of the density on a bond between two like atoms of a non-metal or metalloid to those atoms.", "The values leave out spin–orbit coupling."], "caution": "The crystal's structure or ground state is in some doubt; see the notes after the results.", "values": {"mean_charges_e": {"Cs": 0.85, "Tl": 0.78, "I": -0.5}, "charges_of_unlike_sites_e": {"I1": -0.41, "I2": -0.52}, "mean_basin_volumes_Å3": {"Cs": 42.4, "Tl": 24.6, "I": 52.6}}, "structure": {"cell": {"a": 8.732, "c": 10.544}, "sites": [["Cs", "4b", 0, 0.5, 0], ["Tl", "2a", 0, 0, 0.2011], ["I", "2a", 0, 0, 0.9331], ["I", "8c", 0.2343, 0.2343, 0.2544]], "relaxed_in": "r²SCAN+rVV10", "starting_structure": "a calculated one from the Alexandria database"}, "ground_state": {"method": "r²SCAN+rVV10", "program": "our DFT code", "energy_above_hull_meV_per_atom": 54, "magnetic_order": "none"}, "notes_on_the_results": {"notes": ["The basins leave out 7% of the cell, where the density is under 0.001 electrons per bohr³.", "The remaining notes are on the crystal's structure and ground state.", "At its size, the gap in r²SCAN+rVV10 is typically 20 to 40% too narrow, by our tests, and can be under half the real one."]}, "run_times": {"this_property": ["Our DFT code, r²SCAN+rVV10 single point with Bader charges (8 atoms, 5×5×5 k-mesh): 48 s on 4 vCPUs (Intel Xeon)."]}}